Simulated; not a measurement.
{"material": "amorphous SiO₂/largely crystalline HfO₂ with an oxide layer of 75% Mo and 25% Ta", "family": "dipole layers between amorphous silica and largely crystalline hafnia", "design": {"dopant": "Ta", "codopant": "Mo", "share": 75}, "added_cations_1e14_per_cm2": {"Mo": 5.44, "Ta": 1.81}, "method": "Learned potentials made this structure. NEP89 quenched the two films, and PET-MAD relaxed them, and then, with every mass set to 25 u, melted the middle of the stack at 5000 K, held it at 3200 K for 4.5 ps, cooled it to 1400 K in 9 ps and then to 100 K, and relaxed it. r²SCAN at 500 eV (PAW, Γ point, dipole correction) then relaxed it for up to 12 steps, towards 0.12 eV/Å. Atoms tagged 0 stayed where the potentials put them, and those tagged 2 moved as one body. The undoped stacks' and crystalline oxides' values were calculated beforehand in the DFT code, with the same PAW files. A threshold shift is the vacuum step of a blank, which is the same stack with a layer of HfO₂, less this stack's.", "check_against_measurements": "This method missed its check: for six elements, differences between mean shifts were 0.32 V off, where 0.25 was allowed and predicting no change gives 0.44. That supports a large change's direction, and not its size. The other quantities are unchecked. No measured shift was compared for Mo.", "limits": "There is no silicon channel, gate metal or fixed charge, and the layer was put at the interface by hand. The potentials have no explicit long-range electrostatics. PET-MAD's energies favour large dipoles more than r²SCAN's do, so it probably exaggerates differences between layers. The slab's free faces can set its gap. The melt's height is fixed by an assumed volume for each oxide, which the added thickness mostly repeats.", "note": "This is one small glass. Its step scatters from glass to glass by 0.6 to 1.2 V, depending on the layer, so only the mean of many is a prediction. A state's shares are as the DFT code divides it among the atoms, and another division would give other shares.", "zero_of_the_shifts": "The blank only adds HfO₂ to HfO₂, which should shift nothing, yet its vacuum step lies 0.26 ± 0.05 V from that of the stack with no layer, for an unknown cause. So the zero of these shifts is unsure by about that much, and those from the blank were mostly more negative than the measured ones.", "threshold_shift_of_all_cells_V": {"mean": -0.42, "standard_error": 0.08, "cells": 127, "mean_from_the_stack_with_no_layer": -0.156}, "r2SCAN": {"vacuum_step_hafnia_less_silica_eV": -1.091, "slab_gap_eV": 2.196, "highest_filled_state_shares": {"Si": 0.0, "O": 0.95, "Hf": 0.05, "Mo": 0.0, "Ta": 0.0}, "lowest_empty_state_shares": {"Si": 0.0, "O": 0.36, "Hf": 0.05, "Mo": 0.59, "Ta": 0.0}, "threshold_shift_V": -0.07, "largest_force_left_eV_per_angstrom": 0.434, "dopants": {"Mo": {"effective_coordination_number": 4.16, "oxygen_bond_angstrom": 1.804, "share_of_its_oxygens_on_Si": 0.04, "share_of_its_oxygens_on_Hf": 0.65}, "Ta": {"effective_coordination_number": 5.15, "oxygen_bond_angstrom": 1.943, "share_of_its_oxygens_on_Si": 0.0, "share_of_its_oxygens_on_Hf": 0.82}}, "Si_O_Si_bridges": 46, "oxygens_on_one_Si": 4, "O_O_bonds": 0}, "structure_from_the_learned_potentials": {"cell_angstrom": [10.5, 10.5, 31.0], "elements": "Si Si O O Si O Si O Si Si O O O O O O Si O O Si O O Si O O O O O Si O O O O Si O O Si Si O O Si O Si Si O O Si Si O O O O O O Si O O O O O O O Si O O Si O Si Si O O Si O O O O O O Hf O Hf O O O Hf O O O O O O O Hf O O Hf O O O Hf O Hf Hf Hf Hf O Hf O Hf Hf O Hf O O O O O Hf O O Hf Hf O O Hf Hf O O O O O O O O O Hf Hf O O O Hf O Hf Hf Mo Mo O O O Mo O O O Mo O O O O O O O O O O O Ta O O Mo Ta O O O Mo O", "tags": "0101000011100001110111100100111111100110000111000101011000111001111011102221111221112111112212221111212212212112212121122121211112111222112111121111111111111111111111111111111", "positions_angstrom": [[4.026, 0.804, 6.244], [8.177, 3.71, 12.012], [7.85, 9.579, 5.398], [7.778, 6.583, 10.047], [6.425, 9.243, 6.156], [7.815, 1.216, 8.612], [9.622, 6.257, 6.073], [5.628, 2.714, 8.891], [4.875, 7.841, 10.96], [2.77, 2.537, 10.583], [1.362, 5.513, 11.727], [0.784, 2.546, 5.553], [5.471, 4.987, 5.604], [0.204, 5.222, 5.373], [9.85, 6.064, 7.692], [5.449, 7.704, 9.44], [6.878, 2.027, 9.689], [1.909, 10.109, 9.828], [6.724, 6.075, 7.665], [6.43, 6.435, 9.177], [10.424, 4.383, 9.818], [3.626, 3.868, 10.32], [0.524, 4.193, 11.322], [9.876, 7.841, 5.726], [8.093, 5.905, 5.564], [4.597, 9.398, 11.329], [2.8, 4.302, 5.492], [1.184, 4.244, 7.566], [7.547, 6.724, 11.664], [6.212, 0.942, 10.697], [1.503, 6.361, 9.276], [2.221, 2.092, 9.148], [7.772, 2.548, 13.059], [4.746, 4.046, 9.17], [5.677, 5.163, 9.812], [3.598, 0.368, 7.777], [8.024, 10.09, 8.521], [1.951, 6.728, 10.819], [6.034, 7.279, 11.956], [4.524, 2.376, 6.088], [1.084, 0.961, 5.856], [5.212, 10.276, 5.772], [9.383, 9.387, 5.968], [8.713, 9.429, 11.483], [9.774, 3.847, 12.243], [3.701, 1.379, 11.176], [1.238, 4.073, 5.954], [2.177, 0.593, 8.566], [4.113, 4.438, 7.745], [1.782, 10.443, 12.637], [6.049, 7.687, 5.757], [3.541, 6.933, 11.029], [2.629, 0.649, 5.375], [8.04, 9.461, 10.003], [8.34, 1.124, 13.617], [6.734, 9.429, 7.758], [9.28, 9.691, 7.573], [1.032, 0.646, 7.444], [7.723, 3.131, 10.541], [1.492, 2.893, 11.502], [1.317, 8.098, 11.363], [10.432, 10.447, 5.275], [4.257, 4.004, 6.187], [8.027, 10.439, 12.543], [7.645, 5.225, 12.284], [1.248, 9.703, 11.289], [10.175, 10.033, 11.217], [0.467, 5.274, 8.586], [4.954, 0.448, 11.561], [8.598, 7.905, 12.071], [5.417, 3.62, 13.835], [6.55, 6.152, 6.071], [5.394, 9.72, 24.914], [7.86, 8.301, 23.571], [2.844, 9.844, 25.027], [9.142, 10.072, 21.715], [10.318, 9.178, 16.61], [0.209, 1.132, 23.122], [3.399, 1.166, 17.577], [10.367, 9.872, 25.07], [9.696, 1.297, 24.717], [2.112, 8.125, 15.493], [0.052, 8.03, 22.921], [0.476, 6.379, 16.837], [9.463, 4.635, 24.584], [10.08, 10.038, 19.447], [9.942, 1.189, 13.937], [7.109, 9.048, 16.573], [0.227, 4.597, 22.902], [6.755, 2.148, 20.353], [2.955, 6.502, 24.954], [7.884, 4.449, 23.4], [1.134, 1.036, 20.065], [0.459, 2.96, 24.863], [8.328, 6.327, 25.045], [6.615, 9.906, 23.344], [1.73, 2.2, 18.374], [9.024, 6.53, 14.703], [4.033, 3.054, 21.554], [3.938, 4.997, 21.11], [5.423, 1.245, 23.108], [2.821, 8.848, 20.037], [4.099, 8.184, 24.465], [1.789, 2.956, 23.338], [8.176, 0.64, 20.291], [2.612, 8.211, 23.051], [1.5, 9.907, 23.42], [1.182, 7.586, 20.594], [4.151, 0.997, 24.718], [5.845, 8.088, 20.809], [2.852, 5.327, 17.907], [9.521, 7.976, 24.622], [0.268, 6.387, 24.926], [6.521, 7.524, 18.911], [2.689, 4.749, 23.11], [9.861, 7.424, 19.075], [5.676, 1.688, 25.725], [8.146, 6.296, 19.589], [6.404, 10.157, 21.299], [8.546, 2.907, 25.426], [6.825, 6.276, 23.527], [0.067, 3.978, 20.689], [7.934, 0.817, 23.996], [9.496, 5.574, 20.852], [4.218, 4.884, 24.619], [1.115, 6.27, 18.904], [1.898, 5.113, 20.5], [5.136, 5.153, 22.871], [7.757, 4.351, 19.113], [3.375, 2.961, 24.788], [1.232, 9.843, 21.297], [4.4, 2.012, 15.984], [8.151, 6.29, 17.387], [5.447, 6.713, 24.901], [2.629, 1.093, 23.196], [1.582, 6.411, 23.356], [4.86, 1.421, 21.0], [3.957, 7.185, 20.743], [5.907, 4.24, 25.405], [5.097, 4.616, 19.615], [1.364, 1.151, 14.202], [5.341, 8.264, 22.81], [8.015, 0.548, 16.881], [6.736, 2.754, 24.486], [4.636, 2.192, 14.214], [10.024, 8.688, 20.693], [3.265, 0.326, 20.631], [5.493, 4.354, 17.08], [4.639, 1.954, 18.896], [9.382, 5.862, 16.211], [0.182, 4.37, 18.625], [7.074, 2.153, 17.46], [2.156, 10.24, 18.491], [1.519, 9.058, 16.762], [1.307, 2.747, 15.676], [2.968, 2.356, 13.66], [9.793, 1.396, 17.219], [9.449, 4.019, 16.179], [2.065, 0.242, 15.912], [4.871, 7.317, 16.8], [9.748, 2.068, 20.146], [6.797, 6.386, 21.355], [2.203, 7.893, 18.236], [7.552, 0.821, 14.983], [4.777, 9.144, 19.342], [6.285, 3.331, 18.737], [4.655, 10.048, 17.079], [8.286, 8.144, 20.716], [5.753, 8.712, 17.623], [0.278, 2.95, 17.162], [5.21, 0.752, 13.164], [7.41, 10.288, 18.691], [3.586, 5.248, 15.26], [4.194, 5.543, 16.792], [1.451, 2.586, 21.305]]}, "structure_after_r2SCAN": {"cell_angstrom": [10.5, 10.5, 31.0], "elements": "Si Si O O Si O Si O Si Si O O O O O O Si O O Si O O Si O O O O O Si O O O O Si O O Si Si O O Si O Si Si O O Si Si O O O O O O Si O O O O O O O Si O O Si O Si Si O O Si O O O O O O Hf O Hf O O O Hf O O O O O O O Hf O O Hf O O O Hf O Hf Hf Hf Hf O Hf O Hf Hf O Hf O O O O O Hf O O Hf Hf O O Hf Hf O O O O O O O O O Hf Hf O O O Hf O Hf Hf Mo Mo O O O Mo O O O Mo O O O O O O O O O O O Ta O O Mo Ta O O O Mo O", "tags": "0101000011100001110111100100111111100110000111000101011000111001111011102221111221112111112212221111212212212112212121122121211112111222112111121111111111111111111111111111111", "positions_angstrom": [[4.026, 0.804, 6.244], [8.143, 3.697, 12.02], [7.85, 9.579, 5.398], [7.758, 6.576, 10.054], [6.425, 9.243, 6.156], [7.815, 1.216, 8.612], [9.622, 6.257, 6.073], [5.628, 2.714, 8.891], [4.855, 7.838, 10.936], [2.737, 2.536, 10.584], [1.38, 5.471, 11.715], [0.784, 2.546, 5.553], [5.471, 4.987, 5.604], [0.204, 5.222, 5.373], [9.85, 6.064, 7.692], [5.432, 7.691, 9.421], [6.864, 2.013, 9.688], [1.895, 10.09, 9.809], [6.724, 6.075, 7.665], [6.419, 6.424, 9.174], [10.4, 4.397, 9.816], [3.614, 3.852, 10.32], [0.495, 4.179, 11.317], [9.876, 7.841, 5.726], [8.093, 5.905, 5.564], [4.548, 9.393, 11.269], [2.8, 4.302, 5.492], [1.184, 4.244, 7.566], [7.514, 6.715, 11.667], [6.166, 0.942, 10.69], [1.541, 6.322, 9.255], [2.213, 2.088, 9.143], [7.739, 2.554, 13.094], [4.736, 4.036, 9.169], [5.656, 5.16, 9.814], [3.598, 0.368, 7.777], [8.024, 10.09, 8.521], [1.95, 6.686, 10.802], [6.01, 7.293, 11.944], [4.524, 2.376, 6.088], [1.084, 0.961, 5.856], [5.212, 10.276, 5.772], [9.383, 9.387, 5.968], [8.678, 9.416, 11.47], [9.737, 3.878, 12.244], [3.645, 1.377, 11.204], [1.238, 4.073, 5.954], [2.177, 0.593, 8.566], [4.113, 4.438, 7.745], [1.747, 10.298, 12.614], [6.049, 7.687, 5.757], [3.526, 6.932, 11.031], [2.629, 0.649, 5.375], [8.007, 9.445, 9.995], [8.256, 1.1, 13.619], [6.734, 9.429, 7.758], [9.28, 9.691, 7.573], [1.032, 0.646, 7.444], [7.713, 3.095, 10.558], [1.442, 2.867, 11.479], [1.239, 8.036, 11.285], [10.432, 10.447, 5.275], [4.257, 4.004, 6.187], [7.99, 10.444, 12.506], [7.569, 5.202, 12.258], [1.204, 9.636, 11.232], [10.143, 10.014, 11.193], [0.467, 5.274, 8.586], [4.904, 0.435, 11.541], [8.568, 7.898, 12.077], [5.254, 3.424, 14.158], [6.55, 6.152, 6.071], [4.697, 9.261, 24.866], [7.162, 7.842, 23.523], [2.147, 9.385, 24.979], [8.491, 9.666, 21.636], [9.882, 8.777, 16.395], [-0.479, 0.691, 23.083], [2.702, 0.875, 17.442], [9.67, 9.412, 25.022], [8.998, 0.838, 24.669], [1.7, 7.553, 15.515], [-0.632, 7.573, 22.894], [-0.116, 6.018, 16.846], [8.766, 4.175, 24.536], [9.413, 9.666, 19.388], [9.857, 1.131, 13.964], [6.502, 8.832, 16.405], [-0.516, 4.138, 22.81], [6.079, 1.693, 20.322], [2.258, 6.042, 24.907], [7.187, 3.99, 23.352], [0.45, 0.582, 20.071], [-0.238, 2.501, 24.816], [7.631, 5.868, 24.997], [5.918, 9.446, 23.296], [1.145, 1.797, 18.558], [8.494, 6.145, 14.694], [3.341, 2.584, 21.504], [3.254, 4.526, 21.066], [4.726, 0.786, 23.06], [2.199, 8.421, 19.97], [3.402, 7.724, 24.417], [1.092, 2.497, 23.29], [7.52, 0.194, 20.246], [1.914, 7.751, 23.003], [0.803, 9.448, 23.373], [0.545, 7.143, 20.584], [3.454, 0.538, 24.67], [5.172, 7.604, 20.759], [2.238, 4.991, 17.89], [8.824, 7.517, 24.574], [-0.429, 5.928, 24.878], [6.054, 7.217, 18.877], [1.992, 4.289, 23.062], [9.203, 7.162, 18.954], [4.979, 1.228, 25.678], [7.515, 5.88, 19.523], [5.75, 9.686, 21.243], [7.849, 2.448, 25.378], [6.128, 5.816, 23.479], [-0.608, 3.505, 20.657], [7.237, 0.358, 23.948], [9.134, 5.294, 20.548], [3.521, 4.425, 24.571], [0.403, 5.842, 18.947], [1.257, 4.625, 20.452], [4.448, 4.688, 22.828], [7.128, 3.903, 19.253], [2.678, 2.502, 24.74], [0.571, 9.378, 21.257], [4.142, 1.502, 15.962], [7.628, 5.634, 17.352], [4.75, 6.254, 24.853], [1.932, 0.633, 23.148], [0.885, 5.952, 23.308], [4.184, 0.971, 20.929], [3.301, 6.724, 20.698], [5.21, 3.781, 25.358], [4.453, 4.18, 19.599], [1.255, 0.864, 14.211], [4.658, 7.798, 22.76], [7.498, 0.227, 16.822], [6.039, 2.295, 24.438], [4.427, 1.978, 14.29], [9.385, 8.244, 20.611], [2.576, -0.105, 20.575], [4.923, 3.986, 17.091], [4.01, 1.551, 18.82], [8.892, 5.388, 16.14], [-0.433, 3.883, 18.54], [6.564, 1.797, 17.458], [1.601, 9.842, 18.353], [1.049, 8.579, 16.686], [1.349, 2.152, 16.068], [2.748, 2.214, 13.754], [9.307, 1.017, 17.223], [9.313, 3.577, 15.909], [1.737, -0.313, 15.774], [4.36, 6.968, 16.892], [9.054, 1.65, 20.149], [6.16, 5.906, 21.288], [1.522, 7.47, 18.257], [7.412, 0.72, 14.933], [4.142, 8.672, 19.319], [5.651, 2.918, 18.742], [4.086, 9.714, 17.122], [7.728, 7.616, 20.82], [5.246, 8.465, 17.598], [-0.146, 2.524, 17.17], [5.132, 0.67, 13.154], [6.739, 9.864, 18.602], [3.086, 4.952, 15.281], [3.638, 5.216, 16.84], [0.757, 2.149, 21.29]]}, "run_times": ["melt and quench of 2 cells with the learned potential PET-MAD, 64 runs (175 atoms): 2,414 to 6,155 s each on 4 vCPUs (AMD EPYC, Intel Xeon).", "r²SCAN relaxation, 128 runs (175 atoms): 132 to 1,248 s each on 16 vCPUs (AMD EPYC, Intel Xeon).", "HSE06 single point, 4 runs (175 atoms): 655 to 1,782 s each on 16 vCPUs (AMD EPYC, Intel Xeon)."]}